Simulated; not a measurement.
{"material": "A free film of monoclinic (P2₁/c) HfO2 with (011) faces, 8 layers of cations thick, at its crystal's own lattice, with 1 × (H2O taken up) on each face of the cell", "series": ["A free film of monoclinic (P2₁/c) HfO2 with (011) faces, 8 layers of cations thick, at its crystal's own lattice, with both faces ended alike. What changes is the ending.", "A free film of a compound in the phase monoclinic (P2₁/c) with (011) faces, 8 layers of cations thick, at its crystal's own lattice, with 1 × (H2O taken up) on each face of the cell. What changes is the compound.", "A free film of monoclinic (P2₁/c) HfO2 with (011) faces, 8 layers of cations thick, at its crystal's own lattice, with n × (H2O taken up) on each face of the cell. What changes is the number n.", "A free film of HfO2 with faces that come from the fluorite cube's {110}, 8 layers of cations thick, at its crystal's own lattice, with 1 × (H2O taken up) on each face of the cell. What changes is the phase and its face."], "method": "Plane-wave PAW DFT in VASP 6.6.1, with static nuclei and a 600 eV cutoff, on a neutral periodic film of Hf16O34H4 with 14 Å of vacuum and a dipole correction. It was cut from the crystal's r²SCAN+rVV10 structure (indexed on a cell of 5.087, 5.183 and 5.249 Å at 90.0°, 99.3° and 90.0°), with a face of 5.087 × 7.377 Å at 83.4°. Energies are on a 3×1 k-mesh that is shifted off Γ. Levels are on a 2×2 one with Γ, which can miss a band's edge, and so are HSE06's energies, as differences from r²SCAN+rVV10's. One-shot HSE06 is HSE06's energy and levels on r²SCAN+rVV10's orbitals, without self-consistency. There is no vibrational energy, substrate or electrode. The learned potential PET-MAD, with an electrostatic term of ours, relaxed 620 arrangements of a face on 2 cuts of the crystal, with the inside held, and then 54 whole films. With its steps, r²SCAN+rVV10 relaxed 4 structures, and this is the lowest that keeps the phase. The others ended +0.01, +0.06 and +0.06 eV from it. No larger cell was searched, and no other phase unless the film fell into it. Every atom was free, with no symmetry. The other functionals' values are single points on that structure and on its crystal's. By our own marks, a film keeps its phase if at most a twentieth of its middle layers' bonds break, as few are new, and as vectors they lie within 0.42 Å of the crystal's on average. A bond that moves by over 1.2 Å counts as broken.", "known_errors": ["r²SCAN+rVV10's adsorption energies of water, with no vibrations, against 10 heats measured on oxides' powders: 39% off on average (our mark is 25%), and 10 are too large in size; the changes between them are 59% off (mark 50%), and 26 of 33 go the right way. This missed our marks.", "r²SCAN+rVV10's adsorption energies of water and ammonia, with no vibrations, against 6 from thermal desorption off single faces of TiO2 and MgO: 24% off on average (our mark is 25%), and 5 are too large in size; the changes between them are 40% off (mark 50%), and 6 of 6 go the right way. This met our marks.", "r²SCAN+rVV10's surface energies with water, against 7 measured on powders: 62% off on average (our mark is 25%), and 0 are too large in size; the changes between them are 92% off (mark 50%), and 13 of 17 go the right way. This missed our marks.", "The crystals' ionisation energies in HSE06, one-shot or self-consistent, against 9 from photoemission on oxides and GaN: 7% off on average (our mark is 10%), and 3 are too large in size; the changes between them are 71% off (mark 50%), and 24 of 27 go the right way. This missed our marks.", "A search with twice the effort, from another seed, found a lower form, by over 0.02 J/m², in 3 of 34 films with an ending or moved ions that keep their phase. The largest gain was 0.09 J/m², or 8% of their mean surface energy.", "The records give the forms so found, but a film with no such start may have missed as much.", "With hydrogen on the faces, the levels depend on which of several nearly tied arrangements is lowest. In 33 of our first 94 watered films with several forms, those within 0.1 eV of each other differed by over 0.5 eV in the vacuum's step, and by up to 1.9 eV, or 30% of an ionisation energy.", "In PBEsol, Quantum ESPRESSO's energies for each area differ from VASP's by 1.1% on average, in 82 of our bare films.", "On average over the 348 of our bare HfO2 films that had both, one-shot HSE06 differs from self-consistent HSE06 by 0.3% in the energy for each area, +0.05 eV (+0.6%) in the ionisation energy and +0.13 eV (+2.5%) in the gap.", "Another code, our DFT code, with its own PAW files, puts the polar, antipolar and tetragonal crystals' r²SCAN+rVV10 energies over the monoclinic's within 2.1 meV per cation of VASP's, and within 3.5%."], "thickness_at_the_crystal's_density_nm": 1.47, "r²SCAN+rVV10_phase": "Of the 78 bonds that its middle has as cut, it has broken 0, and it has made 0 new. As vectors they lie 0.06 Å from the crystal's. The coordination there is 6.8. So it keeps its phase.", "energies": {"about": "The film's energy over that of its crystal and the gases, for the area of its two faces, so it's their mean. The cell takes up 2 H2O, as free molecules at 0 K.", "surface_energy_J_per_m2": {"r²SCAN+rVV10": 0.926, "r²SCAN": 0.739, "PBEsol": 0.697, "LDA": 0.772, "one-shot HSE06": 0.653, "spread_as_percent_of_the_main_value": 29}, "the_compound's_usual_phase": "monoclinic (P2₁/c)", "the_film's_energy_over_that_phase's_crystal_and_the_gases_meV_per_cation": {"r²SCAN+rVV10": 269.4, "r²SCAN": 214.9, "PBEsol": 202.7, "LDA": 224.4, "one-shot HSE06": 189.8}, "coverage": "2.68 × (H2O taken up) per nm²", "energy_of_the_change_from_the_bare_film_eV": {"for": "each (H2O taken up)", "r²SCAN+rVV10": -2.46, "r²SCAN": -2.357, "PBEsol": -2.181, "LDA": -2.468, "one-shot HSE06": -2.237, "methods_agree_on_the_sign": "yes"}}, "r²SCAN+rVV10_stress": {"about": "The film's stress beyond its crystal's, as the mean of its two faces. It's positive where a face would shrink, and x is along the cell's first axis.", "surface_stress_N_per_m": {"xx": -1.81, "yy": 1.93, "xy": 0.13}}, "levels_eV": {"the_top's_vacuum_over_the_bottom's": {"r²SCAN+rVV10": 0.0, "r²SCAN": 0.0, "PBEsol": 0.0, "LDA": 0.0}, "about_the_edges": "Against the vacuum beside each face. The film's own edges are its last filled and first empty levels, wherever in the film they lie. The crystal's edges are those of the bulk, placed by the mean potential at the middle layers' cations, so they leave out surface states and confinement.", "the_film's_own_edges": {"r²SCAN+rVV10": {"top": {"ionisation_energy": 6.22, "electron_affinity": 1.54}, "bottom": {"ionisation_energy": 6.22, "electron_affinity": 1.54}, "gap": 4.69}, "one-shot HSE06": {"top": {"ionisation_energy": 6.98, "electron_affinity": 1.07}, "bottom": {"ionisation_energy": 6.98, "electron_affinity": 1.07}, "gap": 5.91}}, "the_crystal's_edges": {"r²SCAN+rVV10": {"top": {"ionisation_energy": 6.21, "electron_affinity": 1.66}, "bottom": {"ionisation_energy": 6.21, "electron_affinity": 1.66}, "gap": 4.56}, "one-shot HSE06": {"top": {"ionisation_energy": 6.95, "electron_affinity": 1.2}, "bottom": {"ionisation_energy": 6.95, "electron_affinity": 1.19}, "gap": 5.75}}, "change_in_the_crystal's_ionisation_energy_from_the_bare_film_as_the_faces'_mean": {"r²SCAN+rVV10": -0.15, "one-shot HSE06": -0.15, "methods_agree_on_the_sign": "yes"}}, "r²SCAN+rVV10_structure": {"about": "Coordinations are Hoppe's effective ones, with their weighted bond lengths. An anion's charge is Bader's, with its hydrogens'. A face's anions are those down to 1.2 Å under its outer layer of cations.", "space_group_within_0.05_A": "P-1", "its_cut_leaves_two_like_faces": true, "the_crystal": {"coordination": 6.8, "bond_A": 2.125, "bader_charge_e": 2.65, "anions": ["4 O on 3 cations at 2.08 Å, -1.30 e", "4 O on 4 cations at 2.19 Å, -1.35 e"]}, "layers_of_cations_from_the_top": {"coordination": [5.8, 6.7, 6.8, 6.7, 6.7, 6.8, 6.7, 5.8], "bond_A": [2.083, 2.124, 2.122, 2.123, 2.123, 2.122, 2.124, 2.083], "bader_charge_e": [2.64, 2.65, 2.65, 2.65, 2.65, 2.65, 2.65, 2.64]}, "spacings_between_them_A": [1.4, 2.2, 1.502, 2.159, 1.503, 2.2, 1.4], "their_changes_from_the_crystal's_percent": [-8.1, 2.8, -1.4, 0.9, -1.4, 2.8, -8.1], "each_face's_anions_and_any_foreign_ones_inside": {"top": ["4 O on 3 cations at 2.10 Å, -1.31 e", "1 OH on 1 cation at 1.95 Å, -0.66 e", "1 OH on 2 cations at 2.19 Å, -0.68 e"], "bottom": ["4 O on 3 cations at 2.10 Å, -1.31 e", "1 OH on 1 cation at 1.95 Å, -0.66 e", "1 OH on 2 cations at 2.19 Å, -0.68 e"]}, "cell_A": [[5.087, 0.0, 0.0], [0.849, 7.328, 0.0], [0.0, 0.0, 32.3]], "fractional_positions": {"H": "0.5711 0.9125 0.7831; 0.2489 0.5928 0.7315; 0.6656 0.9115 0.2685; 0.3455 0.5932 0.2169", "O": "0.5069 0.9016 0.7556; 0.2606 0.4958 0.7114; 0.8407 0.1235 0.6994; 0.7566 0.6294 0.6949; 0.3813 0.1598 0.6748; 0.2555 0.8347 0.6716; 0.9123 0.3610 0.6415; 0.8046 0.8763 0.6384; 0.4236 0.4795 0.6339; 0.3181 0.0034 0.5941; 0.9453 0.6198 0.5886; 0.8399 0.1379 0.5838; 0.4836 0.6608 0.5583; 0.3460 0.3389 0.5552; 0.9878 0.8621 0.5297; 0.8849 0.3824 0.5252; 0.5111 0.9949 0.5202; 0.4030 0.5095 0.4799; 0.0292 0.1218 0.4749; 0.9262 0.6421 0.4704; 0.5680 0.1653 0.4449; 0.4305 0.8434 0.4418; 0.0742 0.3663 0.4163; 0.9687 0.8844 0.4115; 0.5960 0.5006 0.4060; 0.4904 0.0247 0.3662; 0.1097 0.6280 0.3617; 0.0019 0.1433 0.3586; 0.6582 0.6695 0.3286; 0.5331 0.3444 0.3253; 0.1574 0.8747 0.3051; 0.0736 0.3807 0.3007; 0.6535 0.0083 0.2887; 0.4091 0.6023 0.2445", "Hf": "0.5920 0.9126 0.6968; 0.6095 0.3700 0.6860; 0.0625 0.6224 0.6526; 0.0712 0.0818 0.6436; 0.6726 0.4160 0.5843; 0.6778 0.8754 0.5757; 0.1525 0.1244 0.5385; 0.1587 0.5844 0.5285; 0.7554 0.9198 0.4716; 0.7616 0.3797 0.4616; 0.2363 0.6288 0.4244; 0.2416 0.0882 0.4158; 0.8429 0.4225 0.3565; 0.8516 0.8818 0.3475; 0.3047 0.1343 0.3141; 0.3223 0.5915 0.3032"}}, "run_times": ["a crystal's r²SCAN+rVV10 relaxation in VASP, with steps from PET-MAD (12 atoms): 473 s on 16 vCPUs (AMD EPYC).", "a search of the faces with the learned potential PET-MAD, 7 runs (48 to 54 atoms): 98 to 321 s each on 16 vCPUs (AMD EPYC, Intel Xeon).", "a film's r²SCAN+rVV10 relaxation in VASP, with steps from PET-MAD, 6 runs (48 to 54 atoms): 456 to 2,151 s each on 16 vCPUs (AMD EPYC).", "relaxations with the learned potential PET-MAD, 5 runs (48 to 54 atoms): 20 to 37 s each on 8 vCPUs (AMD EPYC, Intel Xeon).", "a film's single points in VASP, in r²SCAN+rVV10, r²SCAN, PBEsol and the LDA, with Bader's charges by critic2, 2 runs (48 to 54 atoms): 891 to 907 s each on 16 vCPUs (AMD EPYC).", "a film's one-shot HSE06 single point in VASP, after one in r²SCAN+rVV10, 2 runs (48 to 54 atoms): 457 to 882 s each on 16 vCPUs (AMD EPYC, Intel Xeon).", "a crystal's single points in VASP, in r²SCAN+rVV10, r²SCAN, PBEsol and the LDA, with Bader's charges by critic2 (12 atoms): 224 s on 8 vCPUs (AMD EPYC).", "a crystal's one-shot HSE06 single point in VASP, after one in r²SCAN+rVV10, 2 runs (12 atoms): 135 to 172 s each on 8 vCPUs (AMD EPYC).", "a crystal's single points in VASP, in r²SCAN+rVV10, r²SCAN, PBEsol and the LDA, with Bader's charges by critic2 (12 atoms): 176 s on 16 vCPUs (AMD EPYC).", "a film's HSE06 single point in VASP, after one in r²SCAN+rVV10 (48 atoms): 3,229 s on 32 vCPUs (AMD EPYC).", "a crystal's HSE06 single point in VASP, after one in r²SCAN+rVV10 (12 atoms): 598 s on 32 vCPUs (AMD EPYC).", "a molecule's r²SCAN+rVV10 relaxation in VASP, and its single points in the other functionals (3 atoms): 457 s on 16 vCPUs (AMD EPYC)."]}